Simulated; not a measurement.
{"formula": "Sr2Ag3AuSn4", "space_group": "P-4m2", "property": "phonon-limited electrical resistivity", "method": {"name": "An attempt at harmonic phonons and their coupling to the electrons by linear response in PBEsol, with spin–orbit coupling", "program": "dft", "known_error": "In our tests on 16 heavy metals it gave 0.6 to 1.3 times the measured resistivities, and typically 0.85 times."}, "notes": ["The second relaxation has no spin–orbit coupling.", "It's in PBEsol since we don't run r²SCAN's linear response with spin–orbit coupling."], "structure": {"cell": {"a": 4.684, "c": 11.587}, "sites": [["Sr", "2g", 0, 0.5, 0.2391], ["Ag", "1a", 0, 0, 0], ["Ag", "2g", 0, 0.5, 0.6389], ["Au", "1b", 0.5, 0.5, 0], ["Sn", "1c", 0.5, 0.5, 0.5], ["Sn", "1d", 0, 0, 0.5], ["Sn", "2g", 0, 0.5, 0.872]], "relaxed_in": "r²SCAN", "starting_structure": "a calculated one from the Alexandria database"}, "values": {"resistivity_300K_microohm_cm": null}, "ground_state": {"method": "r²SCAN", "program": "dft", "energy_above_hull_meV_per_atom": 24, "magnetic_order": "none"}, "notes_on_the_results": {"notes": ["No value is given. In PBEsol it has an imaginary harmonic phonon, of 1.4i meV at Γ, which is small enough to be an error of the meshes or the functional. Over the two modes of that frequency, Sn has 42% of the atoms' mean square displacement, Ag 31% and Au 21%. That displacement is 100% in the plane of a and b. Of the mean square motion between Sn and its nearest neighbours (Ag and Au), nearly all is across the bonds. The interpolated phonons have a larger imaginary one, of 2.0i meV, which may be a real instability or the interpolation's fault. There were 3 runs, in which the phonons' mesh, the k-points and the Fermi surface's mesh stood for supercells of the following widths. At 11, 34 and 92 Å, a calculated phonon was imaginary, at 1.1i meV. At 13, 39 and 105 Å, a calculated phonon was imaginary, at 1.2i meV. At 17, 35 and 105 Å, a calculated phonon was imaginary, at 1.4i meV. No larger mesh was tried, by our limits on a calculation's memory and time. For the linear response, the crystal was first relaxed again in PBEsol, where its volume is 2.9% smaller."]}, "run_times": {"this_property": ["PBEsol single point, 2 runs (10 atoms): 9 s (32 k-points) and 37 s (384 k-points) on 4 vCPUs (Intel Xeon).", "PBEsol relaxation (10 atoms, 144 k-points, 6 steps): 37 s on 4 vCPUs (Intel Xeon).", "PBEsol+SOC DFPT electron–phonon coupling with its ground state, Boltzmann resistivity and Eliashberg equations, completed despite an imaginary phonon, 3 runs (10 atoms): from 53 min (243 k-points, 9-point q-mesh, 4,608-point fine k- and q-mesh) to 2.4 h (216 k-points, 8-point q-mesh, 4,096-point fine k- and q-mesh) on 60 vCPUs (Intel Xeon), summing to 4.4 h.", "Together these used 264 vCPU-hours."]}}